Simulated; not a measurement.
{"formula": "NaMgRhH6", "space_group": "F-43m", "property": "band gap under pressure", "method": {"name": "r²SCAN, from cells of slightly less and more volume with the shape and atoms relaxed, at 0 K", "program": "dft", "known_error": "In our tests of r²SCAN on nine mostly stiff crystals without moments, the gap's dE/d ln V was on average 1.0 eV from the measured one and its dE/dP 7 meV per GPa, though a soft crystal's error per GPa can be many times that."}, "notes": ["The remaining notes are on the crystal's structure and ground state.", "The gap in r²SCAN is typically 20 to 30% too narrow, by our tests."], "caution": "Some of these results are doubtful; see the notes after them.", "values": {"gap_slope_with_pressure_meV_per_GPa": -33.0, "gap_slope_with_log_volume_eV": 1.79, "least_direct_gap_slope_with_log_volume_eV": -0.44, "hydrostatic_bulk_modulus_GPa": 54.3}, "structure": {"cell": {"a": 6.796}, "sites": [["Na", "4a", 0, 0, 0], ["Mg", "4b", 0.5, 0.5, 0.5], ["Rh", "4c", 0.25, 0.25, 0.25], ["H", "24g", 0.0086, 0.25, 0.25]], "relaxed_in": "r²SCAN", "starting_structure": "a calculated one, made by putting other elements into a structure from the Materials Project or the Crystallography Open Database and relaxing it with the learned potential PET-OMat"}, "ground_state": {"method": "r²SCAN", "program": "dft", "energy_above_hull_meV_per_atom": 0, "band_gap_eV": 3.33, "magnetic_order": "none"}, "notes_on_the_results": {"notes": ["With 2% less and more volume (steps of 0.02 in ln V), and the shape and atoms relaxed, the pressure changes by +1.13 and −1.04 GPa, which is a bulk modulus of 54.3 GPa.", "The r²SCAN gap changes by −37 meV when squeezed and by +35 meV when stretched, so dE/d ln V is 1.79 eV and dE/dP is −33.0 meV per GPa.", "The least direct gap changes by +9 meV when squeezed and by −9 meV when stretched, so its dE/d ln V is −0.44 eV and its dE/dP is 8.1 meV per GPa.", "A slope of under 1 eV in the volume is within the method's error, so even its sign is unsure."]}, "run_times": {"this_property": ["r²SCAN relaxation in a fixed cell, 3 runs (9 atoms, 8×8×8 k-mesh): from 6 s (1 step) to 9 s (3 steps) on 4 vCPUs (Intel Xeon), summing to 24 s.", "r²SCAN single point with band energies, 3 runs (9 atoms, 5×5×5 k-mesh, bands at 22 k-points): 4 s each on 4 vCPUs (Intel Xeon), summing to 12 s.", "Together these used 2.4 vCPU-minutes."]}}